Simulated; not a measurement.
{"formula": "Ca3Te2Se", "space_group": "Immm", "property": "orbital make-up of the electronic states", "method": {"name": "r²SCAN+rVV10, with Löwdin's projections of the states", "program": "our DFT code", "known_error": "In our tests on 61 crystals, our DFT code and VASP agreed within 0.05 eV on a centre and 1 point on a share nine times in ten, but another choice of orbitals often changes a share by 10 to 60% of itself, and typically moves a centre by 0.1 eV, or by 0.3 for an early metal's d and 0.7 for a metal's p."}, "notes": ["Our DFT code projects the states on free atoms' orbitals, made orthogonal by Löwdin's method, and our own script averages over energy, so counts and shares are approximate.", "A shell's centre is the mean energy of the middle 80% of its filled states, over all its element's atoms, and its marks are the means around their 10% and 90% points. Its count includes its share of the bonds, so a formally empty shell has one too.", "Energies are from the valence-band top, and states are counted down to −17 eV. A shell may have gaps between its marks, so its centre is a mean and needn't be a level. Weight in a distant band can pull a mark far out, and the centre too.", "The shares of the highest filled and the lowest empty state are means over any states that are degenerate with them. Those within 0.3 eV can differ, since a flatter band nearby can outweigh that state.", "The rest of the states lies in shells that aren't named, such as most elements' outer s, or in no orbital, as between the atoms. Most metals' empty p shells aren't projected on, so their neighbours' counts and shares take in part of that weight.", "The empty d shell of Ca is projected on for the shares, and not for the counts.", "The d shell of Ca is wide enough to take in part of the neighbours' states, so its weight in the filled states can be too high.", "These states are calculated without spin–orbit coupling, which would split Se 4p and Te 5p.", "The remaining notes are on the crystal's structure and ground state.", "The gap in r²SCAN+rVV10 is typically 20 to 30% too narrow, by our tests.", "With spin–orbit coupling a gap in r²SCAN+rVV10 is usually too narrow, so it needn't be nearer the real one than the gap without."], "structure": {"cell": {"a": 4.372, "b": 6.224, "c": 13.181}, "sites": [["Ca", "2a", 0, 0, 0], ["Ca", "4i", 0, 0, 0.345], ["Te", "4j", 0.5, 0, 0.1692], ["Se", "2d", 0.5, 0, 0.5]], "relaxed_in": "r²SCAN+rVV10", "starting_structure": "a calculated one from the Alexandria database"}, "values": {"filled_shells": {"Te 5s": {"electrons_per_atom": 1.8, "centre_eV": -10.13, "lower_mark_eV": -10.4, "upper_mark_eV": -10.0}, "Te 5p": {"electrons_per_atom": 5.4, "centre_eV": -1.67, "lower_mark_eV": -2.9, "upper_mark_eV": -0.8}, "Se 4p": {"electrons_per_atom": 5.4, "centre_eV": -2.03, "lower_mark_eV": -3.0, "upper_mark_eV": -1.2}}, "shares_within_0.3_eV_of_the_valence_band_top_percent": {"Te 5p": 78, "Se 4p": 16, "Ca 3d": 5, "the rest": 1}, "shares_within_0.3_eV_of_the_conduction_band_bottom_percent": {"Ca 3d": 90, "Te 5p": 1, "Se 4p": 1, "the rest": 8}, "shares_of_the_highest_filled_state_percent": {"Te 5p": 86, "Se 4p": 12, "Ca 3d": 1, "the rest": 1}, "shares_of_the_lowest_empty_state_percent": {"Ca 3d": 93, "the rest": 7}}, "ground_state": {"method": "r²SCAN+rVV10", "program": "our DFT code", "energy_above_hull_meV_per_atom": 23, "magnetic_order": "none"}, "run_times": {"this_property": ["Our DFT code, r²SCAN+rVV10 single point with density of states, 2 runs (6 atoms, 6×6×6 k-mesh, 14×14×14 k-mesh for the density of states): 17 to 26 s each on 16 vCPUs (AMD EPYC).", "Of these, the runs added for the analysis of the shells (methods run: r²SCAN+rVV10) used 6.9 vCPU-minutes.", "Of these, the runs added for the analysis of the band edges (methods run: r²SCAN+rVV10) used 4.5 vCPU-minutes.", "A calculation may also rest on runs that weren't added for it."]}}